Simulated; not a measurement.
{"formula": "Na3Li2RuO6", "space_group": "C2/m", "property": "relaxed structure and formation energy", "method": {"name": "r²SCAN", "program": "dft", "known_error": "On oxides and halides in our tests, it missed measured formation enthalpies by 0.07 eV per atom and volumes by 1% on average. Its competing phases and elements may have used any of our builds. Put on one zero, their energies agreed within 0.13 meV per atom in nine of ten, but about one magnetic run in fifty ended in another state."}, "notes": ["A learned potential took the relaxation's first steps, and DFT finished it. No distortion of lower symmetry was looked for, except any that an order of spins or orbitals brings, so the crystal may be unstable against one.", "The hull is built from a list of measured and predicted phases of these elements, in the same method. Most of those were relaxed by a learned potential and then loosely by DFT, which in a few left the potential's cell as it was.", "In our tests the cohesive energies of 22 transition metals missed by 0.4 eV per atom on average, and a compound carries its elements' errors in proportion.", "The states at the Fermi level are averaged over about 0.1 eV.", "A label such as Na1 counts that element's sites, in the structure's order.", "The formation energy is relative to bcc Na, bcc Li, hcp Ru and O₂ molecules.", "Our list of phases has no other structure of this formula, so none was compared.", "Without a U, r²SCAN can turn an insulating oxide or halide with moments into a metal.", "The calculation leaves out spin–orbit coupling, which is strong on Ru, and can change or remove the moments, and with them the order and any gap.", "r²SCAN can give a metal moments that are too large, or that the real one lacks, and can choose the wrong order."], "structure": {"cell": {"a": 5.216, "b": 9.043, "c": 5.484, "beta": 108.36}, "sites": [["Na", "2a", 0, 0, 0], ["Na", "4g", 0, 0.3224, 0], ["Li", "4h", 0, 0.1693, 0.5], ["Ru", "2d", 0, 0.5, 0.5], ["O", "4i", 0.2727, 0, 0.7058], ["O", "8j", 0.2197, 0.349, 0.7057]], "relaxed_in": "r²SCAN", "before_relaxation": {"source": "a calculated one from the Alexandria database", "space_group": "C2/m", "cell": {"a": 5.315, "b": 9.208, "c": 5.576, "beta": 108.53}, "sites": [["Na", "2a", 0, 0, 0], ["Na", "4g", 0, 0.3234, 0], ["Li", "4h", 0, 0.1674, 0.5], ["Ru", "2d", 0, 0.5, 0.5], ["O", "4i", 0.2713, 0, 0.706], ["O", "8j", 0.2195, 0.3496, 0.7059]]}}, "values": {"formation_energy_eV_per_atom": -1.555, "energy_above_hull_meV_per_atom": 25, "cohesive_energy_eV_per_atom": 4.03, "band_gap_eV": 0.0, "states_at_fermi_level_per_eV_per_atom": 0.31, "unenhanced_sommerfeld_coefficient_mJ_per_K2_per_mol_of_atoms": 0.73, "density_g_per_cm3": 3.79, "volume_Å3_per_atom": 10.23, "magnetic_order": "ferromagnetic", "kind_of_order_is_decided_in_this_method": true, "net_moment_μB_per_formula_unit": 1.0, "dimensions_of_bonding": 3, "is_polar": false, "nearest_neighbours_Å": {"Ru–O": 1.88, "Li–O": 2.1, "Na–O": 2.26}, "neighbours": {"Na1": "6 O (4 at 2.26 and 2 at 2.46 Å) [NaO₆ octahedron, angles 74 to 106°]", "Na2": "6 O (2 at 2.27, 2 at 2.32 and 2 at 2.38 Å) [NaO₆ octahedron, angles 72 to 102°]", "Li": "6 O (2 at 2.10, 2 at 2.12 and 2 at 2.15 Å) [LiO₆ octahedron, angles 77 to 97°]", "Ru": "6 O (2 at 1.88 and 4 at 1.91 Å) [RuO₆ octahedron]", "O1": "1 Ru at 1.88 Å, 2 Li at 2.15 Å and 3 Na (2 at 2.32 and 1 at 2.46 Å)", "O2": "1 Ru at 1.91 Å, 2 Li at 2.10 and 2.12 Å and 3 Na (1 at 2.26, 1 at 2.27 and 1 at 2.38 Å)"}, "shortest_distances_of_other_pairs_Å": {"Na–Na": 2.92, "Li–Li": 2.99, "Li–Ru": 2.99, "Na–Li": 3.07, "Na–Ru": 3.13}, "lowest_mixture_of_other_formulas": [{"formula": "Na4RuO5", "space_group": "P-1", "share_of_atoms": 0.521, "formation_energy_eV_per_atom": -1.529, "structure_is_from": "OQMD"}, {"formula": "Li4RuO5", "space_group": "C2/c", "share_of_atoms": 0.312, "formation_energy_eV_per_atom": -1.766, "structure_is_from": "OQMD"}, {"formula": "NaLiO2", "space_group": "P6_3/mmc", "share_of_atoms": 0.167, "formation_energy_eV_per_atom": -1.392, "structure_is_from": "our own calculations"}], "energy_above_that_mixture_meV_per_atom": 25}, "notes_on_the_results": {"notes": ["Through its 6 O, each Na shares edges with 6 Na, 4 Li and 2 Ru, and corners with 4 Li and 2 Ru. Through its 6 O, Li shares edges with 6 Na, 3 Li and 3 Ru, and corners with 6 Na. Through its 6 O, Ru shares edges with 6 Na and 6 Li, and corners with 6 Na.", "Its Fermi level lies about 0.5 eV above a gap of about 0.3 eV, with 1 electron between them for every 12 atoms."]}, "run_times": {"relaxation_and_ground_state": ["The learned potential PET-MAD, first guess at the structure, which DFT may not use (12 atoms): 9 s on 4 vCPUs (AMD EPYC).", "r²SCAN single point, 5 runs (12 atoms): from 16 s (160 k-points, light settings) to 29 s (180 k-points, spin-polarised, light settings) on 4 vCPUs (Intel Xeon), summing to 1.8 min.", "r²SCAN single point, 9 runs (spin-polarised): from 9 s (24 atoms, 80 k-points, light settings) to 55 s (48 atoms, 80 k-points, light settings) on 16 vCPUs (Intel Xeon), summing to 2.9 min.", "r²SCAN relaxation (12 atoms, 288 k-points, spin-polarised, 6 steps): 23 s on 16 vCPUs (Intel Xeon).", "r²SCAN single point with band energies, 3 runs (12 atoms, 800 k-points, spin-polarised): from 22 s (bands at 27 k-points) to 48 s (bands at 540 k-points) on 16 vCPUs (Intel Xeon), summing to 95 s.", "Together these used 86 vCPU-minutes."]}}